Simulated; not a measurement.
{"formula": "Ba3Nb2O2(PO4)4", "space_group": "P-1", "property": "point defect", "of": {"defect": "La on Ba's site", "site": ["Ba", "2i", 0.5056, 0.7706, 0.4067]}, "method": {"name": "r²SCAN supercell at one k-point, searched from several starting structures in PBEsol, corrected for its size, and set against HSE06's band edges", "program": "VASP 6.6.1, with our DFT code for the band edges and the permittivity, and pydefect 0.10.1 for the correction", "known_error": "Twenty donors' levels were 0.15 eV from measured ones on average, but the seven deeper than 0.1 eV were 0.4 off and the worst 1.4; formation energies were 0.5 eV off for Schottky and Frenkel pairs, nearly all in halides, and a like calculation of neutral oxygen vacancies was 0.8 eV off."}, "notes": ["Charges from +1 to −1 were calculated, in a supercell of 81 atoms whose images lie 11.1 Å apart. There, at one mean-value k-point, away from Γ, VASP relaxed eleven defect structures with PBEsol, and then, with r²SCAN, the best at each charge that the defect held. A relaxation stops, often at its first step in the second functional, once it is predicted to gain under 4 meV more in the first or 8 meV in the second, and that gain is counted. One that runs out of steps may have up to 50 meV left. The size correction (after Kumagai and Oba) uses a static permittivity of 8.2 to 12.4 by axis. Of two sites it is on the one that is lowest at a charge of +1, by 0.16 eV in PBEsol. Its other charges were started only there, and on another site its levels may differ.", "Only the nearest neighbours are listed, so longer bonds may be left out.", "The remaining notes are on the crystal's structure and ground state.", "In a wide-gap oxide of Ti, V, Nb, Ta, Mo or W, the gap in r²SCAN is typically 0 to 15% below the measured edge of absorption, by our tests."], "caution": "Some of these results are doubtful; see the notes after them.", "values": {"stable_charges": null, "transition_levels": null}, "structure": {"cell": {"a": 4.943, "b": 8.986, "c": 9.564, "alpha": 87.42, "beta": 79.97, "gamma": 78.92}, "sites": [["Ba", "1a", 0, 0, 0], ["Ba", "2i", 0.5056, 0.7706, 0.4067], ["Nb", "2i", 0.2339, 0.6162, 0.7714], ["P", "2i", 0.2034, 0.6306, 0.1396], ["P", "2i", 0.3188, 0.1232, 0.2793], ["O", "2i", 0.034, 0.7525, 0.2406], ["O", "2i", 0.0462, 0.1871, 0.2169], ["O", "2i", 0.0652, 0.4902, 0.1396], ["O", "2i", 0.249, 0.0676, 0.4304], ["O", "2i", 0.232, 0.5691, 0.5956], ["O", "2i", 0.2558, 0.6919, 0.9878], ["O", "2i", 0.4677, 0.2608, 0.2865], ["O", "2i", 0.4881, 0.5718, 0.1913], ["O", "2i", 0.4935, 0.0011, 0.1797]], "relaxed_in": "r²SCAN", "starting_structure": "a measured one from the Crystallography Open Database"}, "ground_state": {"method": "r²SCAN", "program": "our DFT code", "energy_above_hull_meV_per_atom": 0, "magnetic_order": "none"}, "notes_on_the_results": {"notes": ["The band edges are HSE06's, by our DFT code, 4.9 eV apart. Aligned by the mean electrostatic potential, HSE06's valence-band top lies 0.80 eV below r²SCAN's, and its conduction-band bottom 0.44 eV above r²SCAN's, whose gap is 3.66 eV with the supercell's settings. Unless it is said below, a deep level stays put while those edges move, so its depth changes by that edge's shift.", "The defect's levels aren't settled, since at a charge of −1 a run didn't finish or didn't settle.", "The study goes on without counting those runs of the defect, so none of the numbers below is settled. That leaves no calculated state at a charge of −1, though one there may be stable. It may lie far lower, so any formation energy below may be far too high, and any charge beyond those that were calculated is a guess. As the Fermi level rises through the gap, the defect's charge goes from +1 to 0. (+1/0) lies 3.51 eV above the valence-band top and 1.38 eV below the conduction-band bottom: its electron traps itself on a single Nb (one with 6 O neighbours). That comes from the closed shell's own orbital, counted from the band edge, which avoids the self-interaction that spreads such a carrier. This level moves with that edge, so HSE06's shift is no part of its depth.", "At a charge of +1, it has 9 O at 2.50 to 3.00 Å, where Ba had 9 O at 2.73 to 3.08 Å. At a charge of 0 the defect has the trapped electron. 83% of its orbital is on one Nb. The Nb's 6 bonds to O, of 1.81 to 2.23 Å, lengthen by between 0.02 and 0.11 Å.", "Formation energy, not settled: −0.28 eV with the Fermi level in mid-gap (−2.73 eV at the valence-band top and 0.79 eV at the conduction-band bottom), under the conditions of growth that favour the defect most, with chemical potentials, counted from the elements at 0 K, of −6.01 eV for La and −4.52 eV for Ba, in equilibrium with solid Nb₉O₂₁(PO₄) from the Materials Project, solid NbP from the Materials Project, solid LaPO₄ from the Materials Project and solid BaNb₇O₉(PO₄)₆ from the Materials Project. Where the energy is below zero, the defect would form until it had moved the Fermi level.", "At a charge of 0 the defect can capture a hole from the valence-band top, which frees 3.51 eV. Its luminescence isn't settled, since its levels aren't, so these numbers are only for information. The atoms then move, by 2.7 amu^½ Å in mass-weighted distance, and give 1.01 eV to phonons, so the emission peaks at 2.50 eV. Of that relaxation, 0.39 eV is the correction for the cell's size, mostly for the ions' polarisation beyond it. The motion and its forces are only those within the cell. By the forces that set off that motion, the phonons' mean energy is 93 meV, and so the Huang–Rhys factor is 11. That makes the band 0.72 eV wide at half its height in the cold, and 0.74 eV at 300 K. The two states' parabolas cross 1.5 eV up, which is the classical barrier to capture without light. Any error in HSE06's gap passes into these energies.", "At a charge of −1 at least one starting structure didn't settle, or rearranged the whole cell, and is left out. Where La has a partly filled d or f shell, its levels are less sure, since r²SCAN misplaces such a shell. At a charge of −1 the extra electrons spread widely from each of the search's usual starting structures that settled in PBEsol, whose conduction band lies too low. So four distorted starting structures were relaxed again at a k-point where that band lies 0.06 eV higher. None gave a settled structure with those electrons localised in the gap. A DX centre isn't ruled out."]}, "run_times": {"this_property": ["Our DFT code, r²SCAN single point (27 atoms, 24 k-points): 17 s on 4 vCPUs (AMD EPYC).", "Our DFT code, HSE06 single point with band energies (27 atoms, 16 k-points, bands at 1 k-point): 2.6 min on 16 vCPUs (AMD EPYC).", "Our DFT code, r²SCAN single point with band energies (27 atoms, 54 k-points, bands at 4 k-points): 11 s on 16 vCPUs (AMD EPYC).", "Our DFT code, r²SCAN DFPT Γ-point phonons, permittivity and Born charges with their ground state (27 atoms, 24 k-points, further k-points of its own for the field's response): 68 s on 16 vCPUs (AMD EPYC).", "pydefect, finite-size charge corrections, 16 runs: 2 to 3 s each on 4 vCPUs (AMD EPYC), summing to 35 s.", "Its runs, timed or not, include those on the perfect crystal, and any on an element, but not those behind its hull of competing phases."]}}